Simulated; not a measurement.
{"formula": "BaAu2Si", "space_group": "Pm", "property": "relaxed structure and formation energy", "method": {"name": "r²SCAN", "program": "our DFT code", "known_error": "On alloys and other crystals with few anions or none in our tests, it missed measured formation enthalpies by 0.05 eV per atom and volumes by 1.5% on average. Its competing phases and elements may have used any of our builds. Put on one zero, their energies agreed within 0.13 meV per atom in nine of ten, but about one magnetic run in fifty ended in another state."}, "notes": ["The values with spin–orbit coupling rest on a further run, with no atom moved. All the others leave it out. In our tests on six compounds, our DFT code and VASP differed by 0.01 eV per atom on average in the coupling's effect on the formation energy.", "The hull is built from a list of measured and predicted phases of these elements, in the same method. Most of those were relaxed by a learned potential and then loosely by DFT, which in a few left the potential's cell as it was.", "In our tests the cohesive energies of 22 transition metals missed by 0.4 eV per atom on average, and a compound carries its elements' errors in proportion.", "The states at the Fermi level are averaged over about 0.1 eV.", "A label such as Au1 counts that element's sites, in the structure's order.", "The formation energy is relative to bcc Ba, fcc Au and diamond Si.", "Our list of phases has no other structure of this formula, so none was compared."], "structure": {"cell": {"a": 4.747, "b": 4.613, "c": 5.092, "beta": 94.24}, "sites": [["Ba", "1a", 0, 0, 0], ["Au", "1a", 0.4838, 0, 0.5206], ["Au", "1b", 0.8225, 0.5, 0.4462], ["Si", "1b", 0.3211, 0.5, 0.5527]], "relaxed_in": "r²SCAN", "before_relaxation": {"source": "a calculated one from the Alexandria database", "space_group": "Pm", "cell": {"a": 4.823, "b": 4.623, "c": 5.125, "beta": 93.44}, "sites": [["Ba", "1a", 0, 0, 0], ["Au", "1a", 0.4841, 0, 0.5155], ["Au", "1b", 0.8279, 0.5, 0.4548], ["Si", "1b", 0.3222, 0.5, 0.5646]]}}, "values": {"formation_energy_eV_per_atom": -0.576, "energy_above_hull_meV_per_atom": 73, "cohesive_energy_eV_per_atom": 3.96, "band_gap_eV": 0.0, "states_at_fermi_level_per_eV_per_atom": 0.22, "unenhanced_sommerfeld_coefficient_mJ_per_K2_per_mol_of_atoms": 0.52, "density_g_per_cm3": 8.35, "volume_Å3_per_atom": 27.8, "magnetic_order": "none", "formation_energy_with_spin_orbit_eV_per_atom": -0.588, "band_gap_with_spin_orbit_eV": 0.0, "states_at_fermi_level_with_spin_orbit_per_eV_per_atom": 0.22, "dimensions_of_bonding": 3, "is_polar": true, "nearest_neighbours_Å": {"Au–Si": 2.39, "Ba–Au": 3.33}, "neighbours": {"Ba": "8 Au at 3.33 to 3.74 Å and 2 Si at 3.65 Å [2 more Si at 3.86 Å]", "Au1": "2 Si at 2.44 Å (142° apart), 2 Au at 2.85 Å and 4 Ba at 3.33 to 3.74 Å", "Au2": "2 Si at 2.39 and 2.48 Å (154° apart), 2 Au at 2.85 Å and 4 Ba (2 at 3.39 and 2 at 3.69 Å)", "Si": "4 Au (1 at 2.39, 2 at 2.44 and 1 at 2.48 Å) and 2 Ba at 3.65 Å [2 more Ba at 3.86 Å]"}, "lowest_mixture_of_other_formulas": [{"formula": "BaAu3Si", "space_group": "P4/nmm", "share_of_atoms": 0.625, "formation_energy_eV_per_atom": -0.612, "structure_is_from": "OQMD"}, {"formula": "Ba2AuSi3", "space_group": "Fddd", "share_of_atoms": 0.25, "formation_energy_eV_per_atom": -0.658, "structure_is_by_analogy": true}, {"formula": "BaAu2", "space_group": "P6/mmm", "share_of_atoms": 0.125, "formation_energy_eV_per_atom": -0.816, "structure_is_from": "the Materials Project"}], "energy_above_that_mixture_meV_per_atom": 73}, "notes_on_the_results": {"notes": ["DFT reaches this structure both by itself and after a learned potential has taken the relaxation's first steps. No distortion of lower symmetry was looked for, except any that an order of spins or orbitals brings, so the crystal may be unstable against one.", "No lower state came from starting with parallel spins.", "Its electrons could fill whole bands, but these overlap the next by at least 0.95 eV."]}, "run_times": {"relaxation_and_ground_state": ["The learned potential PET-MAD, first guess at the structure, which DFT may not use (4 atoms): 14 s on 4 vCPUs (AMD EPYC).", "Our DFT code, r²SCAN single point, 5 runs (4 atoms): from 10 s (280 k-points, light settings) to 17 s (280 k-points, spin-polarised, light settings) on 4 vCPUs, summing to 67 s.", "Our DFT code, r²SCAN relaxation, 2 runs (4 atoms): 13 s (360 k-points, 7 steps) and 33 s (1,800 k-points, 5 steps) on 16 vCPUs (AMD EPYC).", "Our DFT code, r²SCAN relaxation (4 atoms, 128 k-points, 4 steps): 14 s on 4 vCPUs (AMD EPYC).", "Our DFT code, r²SCAN single point with band energies (4 atoms, 420 k-points, bands at 525 k-points): 18 s on 16 vCPUs (Intel Xeon).", "Our DFT code, r²SCAN single point with density of states (4 atoms, 1,274 k-points): 19 s on 16 vCPUs (AMD EPYC).", "Our DFT code, r²SCAN+SOC single point with density of states (4 atoms, 1,274 k-points): 49 s on 16 vCPUs (AMD EPYC).", "Together these used 42 vCPU-minutes."]}}